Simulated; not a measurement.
{"formula": "MnAu4", "space_group": "I4/mmm", "property": "Bader charges", "method": {"name": "r²SCAN, with Bader's analysis of the density", "program": "our DFT code", "known_error": "In our tests on over 100 crystals, our DFT code's and VASP's mean charges of an element differed by 0.01 e in the median, and by about 0.3 e at most, in perchlorates, where our DFT code's match a calculation with all the electrons."}, "notes": ["Sites are numbered by element in the order of the structure's list, and are given only where an element's atoms differ by 0.05 e or more.", "A Bader charge is not an oxidation state: in a salt it's usually smaller, and in an alloy it also counts how the atoms share the space.", "Our own script averages the atoms' charges, and gives any maximum of the density on a bond between two like atoms of a non-metal or metalloid to those atoms.", "Electrons between the atoms, as in an electride, count as an atom's unless the density has a maximum there.", "The values leave out spin–orbit coupling.", "The remaining notes are on the crystal's structure and ground state.", "r²SCAN can give a metal moments that are too large, or that the real one lacks, and can choose the wrong order."], "caution": "The crystal's structure or ground state is in some doubt; see the notes after the results.", "structure": {"cell": {"a": 2.997, "c": 19.069}, "sites": [["Mn", "2a", 0, 0, 0], ["Au", "4e", 0, 0, 0.1985], ["Au", "4e", 0, 0, 0.4075]], "relaxed_in": "r²SCAN", "starting_structure": "a calculated one from the Alexandria database"}, "values": {"mean_charges_e": {"Mn": 1.01, "Au": -0.25}, "charges_of_unlike_sites_e": {"Au1": -0.03, "Au2": -0.47}, "mean_basin_volumes_Å3": {"Mn": 10.8, "Au": 18.7}}, "ground_state": {"method": "r²SCAN", "program": "our DFT code", "energy_above_hull_meV_per_atom": 54, "magnetic_order": "antiferromagnetic", "kind_of_order_is_decided_in_this_method": false}, "notes_on_the_results": {"notes": ["The remaining notes are on the crystal's structure and ground state.", "Started from a learned potential's guess instead, DFT relaxes the crystal into another form, with space group I4/mmm and 17.20 Å³ per atom, which is 38 meV per atom lower.", "The crystal lies 54 meV per atom above another structure of this formula, one from the Materials Project in space group I4/m."]}, "run_times": {"this_property": ["Our DFT code, r²SCAN single point with Bader charges (10 atoms, 576 k-points, spin-polarised): 24 s on 16 vCPUs (Intel Xeon)."]}}